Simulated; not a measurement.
{"formula": "C4H6Mn2O6", "space_group": "P2_1/c", "property": "electric field gradients and quadrupole couplings", "method": {"name": "r²SCAN+U+rVV10 (U = 1.7 eV on Mn)", "program": "dft", "known_error": "In our tests on 74 crystals, none a known magnet or with a U, 83 quadrupole couplings lay typically 10% from the measured ones, but small ones can be far off, and in four salts with nearly degenerate d orbitals Fe's Mössbauer splittings were mostly 1.6 to 3 times too large."}, "notes": ["The gradients are for atoms at rest. Vzz is the tensor's principal value of largest size. A coupling is the size of eQVzz/h, for the isotope's tabulated quadrupole moment Q (Stone, IAEA, INDC(NDS)-0833, 2021). A site's number counts its element's sites in the structure's order.", "The gradients are those of the magnetic state, whose order, uneven filling of the orbitals or slight distortion can give a site a gradient or an asymmetry that the structure's symmetry forbids. Where it makes a site's atoms differ, the largest is given. An NQR line leaves out the hyperfine field of that order, which would split it.", "Our tests had no ²H. Where water or a CH₃, NH₃ or NH₄ group turns, a measured coupling is an average, and can be far smaller.", "The remaining notes are on the crystal's structure and ground state.", "In our tests on oxides of divalent Mn or Ni, the gap in r²SCAN with a U was mostly too narrow, by up to 1.8 eV.", "r²SCAN+U+rVV10 can choose the wrong magnetic order, or give one to a crystal that really has none."], "caution": "Some of these results are doubtful; see the notes after them.", "structure": {"cell": {"a": 7.911, "b": 7.407, "c": 5.836, "beta": 92.06}, "sites": [["Mn", "4e", 0.0267, 0.1017, 0.2571], ["H", "4e", 0.194, 0.6851, 0.9247], ["H", "4e", 0.4357, 0.6917, 0.55], ["H", "4e", 0.4926, 0.5297, 0.7585], ["C", "4e", 0.3009, 0.1414, 0.9113], ["C", "4e", 0.4816, 0.0762, 0.9154], ["O", "4e", 0.0746, 0.6596, 0.9097], ["O", "4e", 0.1842, 0.0263, 0.9448], ["O", "4e", 0.2736, 0.1945, 0.3725]], "relaxed_in": "r²SCAN+U+rVV10 (U = 1.7 eV on Mn)", "starting_structure": "a measured one from the Crystallography Open Database"}, "values": {"sites": {"Mn": {"Vzz_1e21_V_per_m2": -3.3, "asymmetry": 0.41, "Vzz_axis": "towards a neighbouring O", "isotope": "55Mn", "quadrupole_coupling_size_MHz": 26.3, "highest_NQR_line_MHz": 7.66}, "H1": {"Vzz_1e21_V_per_m2": 4.54, "asymmetry": 0.02, "isotope": "2H", "quadrupole_coupling_size_MHz": 0.314, "highest_NQR_line_MHz": 0.236}, "H2": {"Vzz_1e21_V_per_m2": 2.84, "asymmetry": 0.03, "isotope": "2H", "quadrupole_coupling_size_MHz": 0.196, "highest_NQR_line_MHz": 0.148}, "H3": {"Vzz_1e21_V_per_m2": 2.66, "asymmetry": 0.01, "isotope": "2H", "quadrupole_coupling_size_MHz": 0.184, "highest_NQR_line_MHz": 0.138}, "C1": {"Vzz_1e21_V_per_m2": 4.17, "asymmetry": 0.47}, "C2": {"Vzz_1e21_V_per_m2": -0.69, "asymmetry": 0.83}, "O1": {"Vzz_1e21_V_per_m2": 12.5, "asymmetry": 0.13, "isotope": "17O", "quadrupole_coupling_size_MHz": 7.71, "highest_NQR_line_MHz": 2.31}, "O2": {"Vzz_1e21_V_per_m2": -13.4, "asymmetry": 0.64, "isotope": "17O", "quadrupole_coupling_size_MHz": 8.28, "highest_NQR_line_MHz": 2.32}, "O3": {"Vzz_1e21_V_per_m2": -12.1, "asymmetry": 0.56, "isotope": "17O", "quadrupole_coupling_size_MHz": 7.51, "highest_NQR_line_MHz": 2.14}}}, "ground_state": {"method": "r²SCAN+U+rVV10", "program": "dft", "energy_above_hull_meV_per_atom": 76, "magnetic_order": "antiferromagnetic"}, "notes_on_the_results": {"notes": ["By Löwdin's projections, Mn's d orbitals hold 5.21 electrons, and dxy + dx²−y² − (dxz + dyz)/2 − dz² is −0.02, with z along the axis of Vzz. These counts move charge from anions to cations, so they compare only between sites with like neighbours, and to about 0.03 electron. A positive imbalance makes Vzz more positive, but uneven p orbitals, which aren't counted, often outweigh it.", "Where the asymmetry is near 1, Vzz's sign and axis say little."]}, "run_times": {"this_property": ["r²SCAN+U+rVV10 single point with electric field gradients (36 atoms, 120 k-points, spin-polarised): 70 s on 16 vCPUs (AMD EPYC).", "r²SCAN+U+rVV10 single point (36 atoms, 120 k-points, spin-polarised): 79 s on 16 vCPUs (AMD EPYC).", "Together these used 40 vCPU-minutes."]}}